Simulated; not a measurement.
{"material": "amorphous Ti₀.₈La₀.₂O₁.₉ on 4H-SiC", "family": "amorphous insulators on GaN and silicon carbide", "design": {"channel": "4H-SiC", "host": "Ti", "guest": "La", "share": 0.2, "nitrogen": 0}, "what": "one cell of amorphous Ti₀.₈La₀.₂O₁.₉", "formula": "La8Ti32O76", "method": "Quenched from the melt with the learned potential PET-MAD, which also gave the vibrations, and relaxed with its cell in r²SCAN (our DFT code). The gap with vibrations is from one snapshot, so its difference from the gap at rest is noisy. A gap is at Γ. It passes over one filled level for every 20 anions, and up to as many empty ones that are spread over fewer than ten atoms. Our DFT code is version 0.2.0, and VASP is version 6.6.1, in our patched build r10. PET-MAD gives forces in two ways, as the gradient of its energy and by a quicker direct prediction, which needn't agree with it. This cell was quenched with the gradient, and the glasses in the method's own check against measurements with the direct forces. The optical permittivity is from r²SCAN in VASP.", "check_against_measurements": {"summary": "Barriers for holes were compared with 18 photoemission values from three groups, mostly of simple oxides on GaN. A change of insulator within one group's values was 0.63 eV off, against 1.03 eV for predicting no change, but among the metal oxides alone it was hardly better than predicting no change. Barriers for electrons failed the same check (1.6 eV off, no better than no change), and oxynitrides, the interface's own dipole and the other properties are unchecked.", "properties": {"barrier for holes": {"bar": "missed, with an error in a change of 0.63 eV, where 0.5 was allowed and predicting no change gives 1.03", "least_change_taken_as_resolved": "0.65 eV"}}, "failed": {"barrier for electrons": "an error in a change of 1.63 eV, against a bar of 0.50 and 1.60 for predicting no change"}}, "known_limit": "Against 12 measured cases on GaN and SiC, ten of this method's conduction edges were within about 0.8 eV, as often high as low. MgO's was about 3 eV too low, and that of an oxide of Al and Ti 1.5 eV too high. So a change in the barrier for electrons between insulators was no better than predicting none.", "caveats": ["By our own rule, a cell is partly crystallised if its cations' strongest Bragg peak is over half a perfect crystal's. Glassy ones have 0.15 to 0.4 of it, and some lie between.", "The hybrid's gaps of these glasses can miss those of real films by about 2 eV either way. Silica's is 9.9 eV against a measured 8.9 (Afanas'ev and Stesmans, 2000), and MgO's barriers on GaN are 2.3 eV for holes and 0.1 for electrons, against a measured 1.2 and 2.8 (Supardan and colleagues, 2019)."], "quench_ps": 14.4, "partly_crystallised": false, "density_g_cm3": 4.112, "optical_permittivity_zz": 4.639, "gap_ev": {"r2scan": 3.36, "hse06": 4.529, "dielectric_dependent_pbe0": 4.973, "dielectric_dependent_pbe0_with_vibrations": 4.725}, "cations": {"La": {"anions_around": 8.5, "median_bond_angstrom": 2.556}, "Ti": {"anions_around": 5.281, "median_bond_angstrom": 1.904}}, "largest_force_left_ev_angstrom": 0.032, "structure_from_learned_potential": {"lattice_angstrom": [[11.659, 0.0, 0.0], [0.0, 11.659, 0.0], [0.0, 0.0, 11.659]], "sites_fractional": [["O", 0.757, 0.0561, 0.8189], ["La", 0.108, 0.7874, 0.219], ["O", 0.2189, 0.9862, 0.5531], ["O", 0.3322, 0.3105, 0.5876], ["Ti", 0.9382, 0.6409, 0.4566], ["O", 0.981, 0.1755, 0.4202], ["Ti", 0.6948, 0.66, 0.8653], ["O", 0.103, 0.5496, 0.4729], ["Ti", 0.3414, 0.4049, 0.7344], ["O", 0.485, 0.9746, 0.8238], ["O", 0.9817, 0.5789, 0.2681], ["Ti", 0.8177, 0.7344, 0.1131], ["O", 0.6501, 0.3476, 0.8408], ["Ti", 0.5545, 0.1193, 0.5305], ["O", 0.9255, 0.8459, 0.1736], ["O", 0.4203, 0.8397, 0.5157], ["Ti", 0.9506, 0.7738, 0.7343], ["Ti", 0.1766, 0.8587, 0.9265], ["O", 0.8129, 0.9878, 0.0327], ["Ti", 0.3951, 0.6519, 0.8488], ["O", 0.787, 0.6843, 0.4726], ["O", 0.0394, 0.4007, 0.6515], ["O", 0.7656, 0.6161, 0.2019], ["O", 0.0596, 0.6046, 0.7998], ["O", 0.8704, 0.4776, 0.4138], ["Ti", 0.754, 0.3794, 0.4541], ["O", 0.7103, 0.7555, 0.0027], ["O", 0.7925, 0.3661, 0.6185], ["Ti", 0.1111, 0.5058, 0.3201], ["O", 0.5922, 0.1349, 0.981], ["O", 0.3395, 0.4057, 0.1136], ["Ti", 0.0912, 0.5445, 0.6514], ["O", 0.2544, 0.8076, 0.3767], ["O", 0.1162, 0.2113, 0.928], ["O", 0.1281, 0.3641, 0.2734], ["O", 0.8605, 0.3167, 0.25], ["O", 0.244, 0.5151, 0.6641], ["Ti", 0.8201, 0.9688, 0.1906], ["Ti", 0.2894, 0.0323, 0.1251], ["O", 0.2315, 0.9929, 0.8593], ["O", 0.3412, 0.0189, 0.268], ["Ti", 0.0971, 0.1125, 0.3244], ["Ti", 0.231, 0.1575, 0.8546], ["O", 0.891, 0.4437, 0.0797], ["La", 0.3332, 0.2784, 0.2832], ["La", 0.3415, 0.6511, 0.512], ["Ti", 0.1496, 0.8614, 0.4821], ["O", 0.9253, 0.663, 0.0248], ["O", 0.627, 0.4553, 0.5087], ["O", 0.149, 0.7117, 0.0258], ["O", 0.4094, 0.6831, 0.6976], ["La", 0.3588, 0.8942, 0.6959], ["O", 0.8471, 0.2308, 0.9849], ["O", 0.1844, 0.7608, 0.5942], ["Ti", 0.6656, 0.2704, 0.2142], ["La", 0.0267, 0.2768, 0.0921], ["O", 0.216, 0.1778, 0.4222], ["O", 0.9661, 0.112, 0.2123], ["O", 0.2904, 0.7759, 0.8598], ["O", 0.6747, 0.5632, 0.7152], ["La", 0.5277, 0.7519, 0.1071], ["Ti", 0.7903, 0.3923, 0.9676], ["O", 0.1896, 0.1535, 0.1837], ["Ti", 0.4719, 0.0361, 0.9566], ["Ti", 0.918, 0.3188, 0.7048], ["O", 0.6424, 0.784, 0.6164], ["O", 0.1835, 0.9254, 0.0828], ["O", 0.3489, 0.1357, 0.0019], ["O", 0.9655, 0.6541, 0.6128], ["O", 0.4941, 0.8216, 0.2943], ["O", 0.6824, 0.4298, 0.3], ["O", 0.1309, 0.4864, 0.0222], ["O", 0.8897, 0.3877, 0.8381], ["Ti", 0.2678, 0.1445, 0.5696], ["Ti", 0.8602, 0.1638, 0.3288], ["O", 0.4786, 0.2304, 0.4302], ["O", 0.9032, 0.904, 0.6603], ["O", 0.6743, 0.3496, 0.0762], ["O", 0.5855, 0.2623, 0.6149], ["O", 0.723, 0.2333, 0.4018], ["Ti", 0.7516, 0.1096, 0.9677], ["O", 0.4822, 0.4418, 0.6749], ["Ti", 0.6618, 0.6473, 0.5735], ["La", 0.4852, 0.3286, 0.9921], ["O", 0.3682, 0.6416, 0.0322], ["Ti", 0.0538, 0.6089, 0.9589], ["O", 0.418, 0.0864, 0.6041], ["Ti", 0.8161, 0.0385, 0.6803], ["O", 0.7133, 0.8562, 0.2074], ["O", 0.5337, 0.0119, 0.4144], ["O", 0.4266, 0.9352, 0.0662], ["O", 0.3451, 0.2773, 0.8273], ["Ti", 0.2696, 0.5408, 0.0922], ["O", 0.1897, 0.1649, 0.6992], ["O", 0.0455, 0.8337, 0.848], ["Ti", 0.8447, 0.4801, 0.2359], ["O", 0.2214, 0.5895, 0.2417], ["O", 0.5524, 0.6506, 0.4501], ["O", 0.9086, 0.1646, 0.6802], ["O", 0.6928, 0.0421, 0.5778], ["Ti", 0.5548, 0.5289, 0.3455], ["O", 0.8157, 0.007, 0.3506], ["O", 0.5092, 0.5841, 0.218], ["La", 0.6792, 0.8742, 0.4242], ["O", 0.5394, 0.6943, 0.888], ["O", 0.0978, 0.9649, 0.3479], ["Ti", 0.4067, 0.9092, 0.3745], ["O", 0.7213, 0.5355, 0.9432], ["O", 0.3715, 0.4942, 0.8655], ["O", 0.5142, 0.2574, 0.1935], ["Ti", 0.6441, 0.3979, 0.7004], ["O", 0.0159, 0.7681, 0.4157], ["O", 0.4216, 0.4548, 0.4048], ["Ti", 0.4726, 0.3518, 0.527], ["O", 0.7331, 0.1324, 0.1863], ["O", 0.8241, 0.729, 0.7993]]}, "structure_after_r2scan": {"lattice_angstrom": [[11.543, -0.493, 0.015], [-0.493, 11.837, -0.091], [0.015, -0.091, 11.426]], "sites_fractional": [["O", 0.7569, 0.0426, 0.8281], ["La", 0.0887, 0.7887, 0.201], ["O", 0.2739, 0.9894, 0.5057], ["O", 0.3213, 0.3265, 0.5872], ["Ti", 0.9503, 0.6315, 0.4633], ["O", 0.9657, 0.1738, 0.4192], ["Ti", 0.7139, 0.6572, 0.8714], ["O", 0.1074, 0.5466, 0.4845], ["Ti", 0.3332, 0.4121, 0.7352], ["O", 0.5068, 0.9297, 0.8407], ["O", 0.9861, 0.5668, 0.2843], ["Ti", 0.8065, 0.7224, 0.1503], ["O", 0.6526, 0.3524, 0.8445], ["Ti", 0.566, 0.1323, 0.5287], ["O", 0.9123, 0.8612, 0.1702], ["O", 0.4406, 0.8398, 0.4933], ["Ti", 0.9533, 0.7911, 0.7215], ["Ti", 0.1924, 0.8447, 0.9167], ["O", 0.7278, 0.9633, 0.0472], ["Ti", 0.4087, 0.6534, 0.8303], ["O", 0.8052, 0.6748, 0.4894], ["O", 0.0494, 0.3942, 0.6604], ["O", 0.7539, 0.5956, 0.2432], ["O", 0.0481, 0.5756, 0.8257], ["O", 0.8646, 0.4638, 0.4241], ["Ti", 0.7356, 0.3731, 0.4697], ["O", 0.7175, 0.7245, 0.0257], ["O", 0.8003, 0.3807, 0.6349], ["Ti", 0.1163, 0.4999, 0.3283], ["O", 0.5672, 0.1391, 0.9561], ["O", 0.3507, 0.4116, 0.1146], ["Ti", 0.093, 0.5429, 0.6713], ["O", 0.2538, 0.8152, 0.3517], ["O", 0.1015, 0.1745, 0.9182], ["O", 0.1232, 0.3608, 0.2756], ["O", 0.8533, 0.3087, 0.248], ["O", 0.2472, 0.5317, 0.6827], ["Ti", 0.8026, 0.9652, 0.1905], ["Ti", 0.2738, 0.0471, 0.1175], ["O", 0.2829, 0.9936, 0.8525], ["O", 0.3365, 0.0436, 0.2606], ["Ti", 0.0813, 0.1117, 0.3273], ["Ti", 0.2281, 0.1485, 0.8473], ["O", 0.904, 0.4427, 0.0817], ["La", 0.3247, 0.2841, 0.2826], ["La", 0.349, 0.6606, 0.4795], ["Ti", 0.1634, 0.8666, 0.4665], ["O", 0.9378, 0.6636, 0.0857], ["O", 0.6332, 0.4771, 0.5158], ["O", 0.1377, 0.7168, 0.0061], ["O", 0.432, 0.6807, 0.6772], ["La", 0.3811, 0.8942, 0.6784], ["O", 0.8237, 0.2178, 0.995], ["O", 0.2099, 0.7789, 0.5812], ["Ti", 0.6504, 0.2626, 0.2161], ["La", 0.015, 0.2637, 0.0818], ["O", 0.2034, 0.1773, 0.4226], ["O", 0.9394, 0.1015, 0.2067], ["O", 0.3036, 0.7703, 0.8436], ["O", 0.6837, 0.5721, 0.7201], ["La", 0.5301, 0.7868, 0.0857], ["Ti", 0.7905, 0.3861, 0.969], ["O", 0.1678, 0.1528, 0.182], ["Ti", 0.4419, 0.0243, 0.931], ["Ti", 0.9189, 0.3154, 0.7111], ["O", 0.66, 0.7896, 0.6192], ["O", 0.1726, 0.9286, 0.0667], ["O", 0.334, 0.149, 0.0017], ["O", 0.9855, 0.6596, 0.6265], ["O", 0.4783, 0.8508, 0.2707], ["O", 0.674, 0.4091, 0.3089], ["O", 0.1395, 0.4952, 0.0465], ["O", 0.9124, 0.3609, 0.8588], ["Ti", 0.2948, 0.1506, 0.5545], ["Ti", 0.8413, 0.161, 0.3286], ["O", 0.4429, 0.2282, 0.4455], ["O", 0.9031, 0.9132, 0.6517], ["O", 0.6736, 0.3551, 0.0821], ["O", 0.6045, 0.288, 0.5886], ["O", 0.7048, 0.2235, 0.4042], ["Ti", 0.7173, 0.0987, 0.9745], ["O", 0.4869, 0.4336, 0.6818], ["Ti", 0.6685, 0.6521, 0.5751], ["La", 0.4785, 0.3236, 0.9867], ["O", 0.366, 0.6569, 0.0329], ["Ti", 0.0363, 0.5867, 0.9845], ["O", 0.4423, 0.1004, 0.6268], ["Ti", 0.8101, 0.0345, 0.6841], ["O", 0.708, 0.8271, 0.2296], ["O", 0.5276, 0.0316, 0.4096], ["O", 0.4058, 0.9477, 0.0602], ["O", 0.3191, 0.2879, 0.8296], ["Ti", 0.2883, 0.5445, 0.1073], ["O", 0.2075, 0.1351, 0.683], ["O", 0.0747, 0.8454, 0.8143], ["Ti", 0.8442, 0.4645, 0.246], ["O", 0.2413, 0.5857, 0.2637], ["O", 0.5717, 0.6636, 0.435], ["O", 0.9016, 0.1649, 0.6755], ["O", 0.6836, 0.0465, 0.5855], ["Ti", 0.5859, 0.5491, 0.3214], ["O", 0.7867, 0.008, 0.349], ["O", 0.5171, 0.6001, 0.206], ["La", 0.6458, 0.8731, 0.4293], ["O", 0.5559, 0.6881, 0.8835], ["O", 0.0859, 0.9664, 0.3508], ["Ti", 0.3959, 0.9339, 0.3598], ["O", 0.7693, 0.5337, 0.9283], ["O", 0.3869, 0.4997, 0.865], ["O", 0.499, 0.2486, 0.1872], ["Ti", 0.6498, 0.4125, 0.7052], ["O", 0.0267, 0.7594, 0.4115], ["O", 0.4397, 0.4579, 0.3965], ["Ti", 0.471, 0.3668, 0.5228], ["O", 0.7098, 0.1296, 0.1838], ["O", 0.8382, 0.7468, 0.8161]]}, "run_times": ["r²SCAN and HSE06 on the channel's crystal in our DFT code (8 atoms): 8 s on 16 vCPUs (Intel Xeon).", "melt and quench of the insulator on the channel with PET-MAD, 10 runs (267 atoms): 861 to 1,700 s each on 16 vCPUs (AMD EPYC, Intel Xeon).", "r²SCAN relaxation of the stack in our DFT code, 10 runs (363 atoms): 180 to 824 s each on 16 vCPUs (AMD EPYC, Intel Xeon).", "melt, quench and vibrations of the glass with PET-MAD, on its energy's gradient, 6 runs (116 atoms): 4,289 to 5,906 s each on 4 vCPUs (AMD EPYC).", "r²SCAN relaxation of the glass in our DFT code, 6 runs (116 atoms): 348 to 1,208 s each on 16 vCPUs (AMD EPYC, Intel Xeon).", "levels of the glass in our DFT code, once with HSE06 and twice with dielectric-dependent PBE0, 6 runs (116 atoms): 371 to 544 s each on 16 vCPUs (AMD EPYC)."]}